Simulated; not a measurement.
{"formula": "ScCrV2O6", "space_group": "P1", "property": "relaxed structure and formation energy", "method": {"name": "r²SCAN+U (U = 1 eV on Cr and 1 eV on V)", "program": "dft", "known_error": "On oxides and halides with a U in our tests, it missed measured formation enthalpies by 0.03 eV per atom and volumes by 1% on average. Its competing phases and elements may have used one too. Put on one zero, their energies agreed within 0.13 meV per atom in nine of ten, but about one magnetic run in fifty ended in another state."}, "notes": ["A learned potential took the relaxation's first steps, and DFT finished it. No distortion of lower symmetry was looked for, except any that an order of spins or orbitals brings, so the crystal may be unstable against one.", "The hull is built from a list of measured and predicted phases of these elements, in the same method. Most of those were relaxed by a learned potential and then loosely by DFT, which in a few left the potential's cell as it was.", "The energies of the metals with a U, and of O₂, F₂ and Cl₂, each have a shift that is fitted to measured formation enthalpies.", "A label such as V1 counts that element's sites, in the structure's order.", "The formation energy is relative to hcp Sc (ferromagnetic in r²SCAN, unlike the real metal; the moments lower that metal by about 40 meV per Sc atom), Cr's fitted energy, V's fitted energy and O₂'s fitted energy.", "Our list of phases has no other structure of this formula, so none was compared.", "Its gap is called direct or indirect in the zone of the magnetic cell, which is twice as large as the crystal's primitive cell and folds its bands.", "In our tests on oxides, the gap in r²SCAN with a U missed measured ones by 0.5 eV on average, and was about as often too wide as too narrow.", "r²SCAN+U can choose the wrong magnetic order, or give one to a crystal that really has none.", "With a U, an order of the d orbitals can distort a crystal far more than it really does."], "caution": "Some of these results are doubtful; see the notes after them.", "structure": {"cell": {"a": 5.076, "b": 5.089, "c": 5.47, "alpha": 90.7, "beta": 117.23, "gamma": 119.34}, "sites": [["Sc", "1a", 0, 0, 0], ["Cr", "1a", 0.9767, 0.4901, 0.4682], ["V", "1a", 0.5745, 0.2934, 0.8683], ["V", "1a", 0.5851, 0.7991, 0.3888], ["O", "1a", 0.0801, 0.891, 0.6669], ["O", "1a", 0.0946, 0.6878, 0.1859], ["O", "1a", 0.4634, 0.575, 0.6787], ["O", "1a", 0.4947, 0.4118, 0.1834], ["O", "1a", 0.7668, 0.0966, 0.1741], ["O", "1a", 0.7726, 0.1966, 0.6693]], "relaxed_in": "r²SCAN+U (U = 1 eV on Cr and 1 eV on V)", "before_relaxation": {"source": "a calculated one from the Alexandria database", "space_group": "R3", "cell": {"a": 5.186, "c": 14.089}, "sites": [["Sc", "3a", 0, 0, 0], ["Cr", "3a", 0, 0, 0.49], ["V", "3a", 0, 0, 0.2885], ["V", "3a", 0, 0, 0.7937], ["O", "9b", 0.0013, 0.6934, 0.8896], ["O", "9b", 0.0109, 0.3016, 0.3923]]}}, "values": {"formation_energy_eV_per_atom": -2.807, "energy_above_hull_meV_per_atom": 34, "band_gap_eV": 1.38, "gap_is_direct": false, "least_direct_gap_eV": 1.42, "density_g_per_cm3": 4.69, "volume_Å3_per_atom": 10.43, "magnetic_order": "antiferromagnetic", "kind_of_order_is_decided_in_this_method": true, "net_moment_μB_per_formula_unit": 0.0, "dimensions_of_bonding": 3, "is_polar": true, "nearest_neighbours_Å": {"V–O": 1.93, "Cr–O": 1.99, "Sc–O": 2.03}, "neighbours": {"Sc": "6 O at 2.03 to 2.22 Å [ScO₆ octahedron, angles 76 to 105°]", "Cr": "6 O at 1.99 to 2.03 Å [CrO₆ octahedron, angles 80 to 100°]", "V1 and V2": "6 O at 1.93 to 2.13 Å [VO₆ octahedron, uneven bonds, angles 77 to 102°]", "O1, O2, O3, O4, O5 and O6": "1 Cr at 1.99 to 2.03 Å, 2 V at 1.93 to 2.13 Å and 1 Sc at 2.03 to 2.22 Å"}, "shortest_distances_of_other_pairs_Å": {"Cr–V": 2.78, "Sc–V": 2.83, "Sc–Cr": 3.63, "V–V": 3.65}, "lowest_mixture_of_other_formulas": [{"formula": "V2O3", "space_group": "C2/c", "share_of_atoms": 0.5, "formation_energy_eV_per_atom": -2.517, "structure_is_from": "the Materials Project"}, {"formula": "Sc3CrO6", "space_group": "R-3", "share_of_atoms": 0.333, "formation_energy_eV_per_atom": -3.561, "structure_is_from": "Alexandria"}, {"formula": "Cr2O3", "space_group": "R-3c", "share_of_atoms": 0.167, "formation_energy_eV_per_atom": -2.375, "structure_is_from": "the Materials Project"}], "energy_above_that_mixture_meV_per_atom": 34}, "notes_on_the_results": {"notes": ["The crystal's relaxation began in space group R3 with 10 atoms in the primitive cell, and didn't keep that symmetry.", "Through its 6 O, Sc shares a face with 1 V, edges with 3 V, and corners with 6 Cr and 3 V. Through its 6 O, Cr shares a face with 1 V, edges with 3 V, and corners with 6 Sc and 3 V. Through its 6 O, V1 shares a face with 1 Cr, edges with 3 Sc, and corners with 3 Cr and 6 V (V–O–V 132 to 138°). Through its 6 O, V2 shares a face with 1 Sc, edges with 3 Cr, and corners with 3 Sc and 6 V (V–O–V 132 to 138°).", "Against the structure on which the magnetic orders were first compared, the lowest one's relaxation strains the crystal by up to 1.2% and shifts atoms by up to 0.06 Å.", "Occupations of the d shells' natural orbitals, out of 1 for each spin, with U = 1 eV on Cr and 1 eV on V: Cr, majority 0.98 × 2, 0.97, 0.31, 0.30 and minority 0.24, 0.23, 0.10, 0.09 × 2; V1, majority 0.97, 0.96, 0.27, 0.22, 0.17 and minority 0.23, 0.21, 0.11, 0.08, 0.07; V2, majority 0.97 × 2, 0.29, 0.22, 0.14 and minority 0.23, 0.20, 0.11, 0.08, 0.07.", "The electrons with a U may settle in several states, and this is the lowest that a search found in this cell. The orbitals with a U have less symmetry than the starting structure, and the atoms were free to follow."]}, "run_times": {"relaxation_and_ground_state": ["The learned potential PET-OMat, first guess at the structure, which DFT may not use (10 atoms): 13 s on 4 vCPUs (AMD EPYC).", "r²SCAN+U single point, 11 runs: from 11 s (10 atoms, 6×6×6 k-mesh, light settings) to 39 s (10 atoms, 100 k-points, spin-polarised) on 4 vCPUs (AMD EPYC), summing to 3.5 min.", "r²SCAN+U single point, 21 runs (spin-polarised): from 12 s (20 atoms, 108 k-points, light settings) to 1.9 min (20 atoms, 256 k-points) on 16 vCPUs (AMD EPYC), summing to 11 min.", "r²SCAN+U search for the lowest filling of the orbitals, 3 runs (spin-polarised, light settings): from 44 s to 1.8 min (both of those: 10 atoms, 3×3×3 k-mesh) on 4 vCPUs (AMD EPYC), summing to 3.3 min.", "r²SCAN+U relaxation, 5 runs (spin-polarised): from 16 s (10 atoms, 6×6×6 k-mesh, 6 steps) to 72 s (20 atoms, 60 k-points, 12 steps) on 16 vCPUs (AMD EPYC), summing to 3.5 min.", "r²SCAN+U single point with band energies, 2 runs (20 atoms, 256 k-points, spin-polarised): 53 s (bands at 44 k-points) and 62 s (bands at 132 k-points) on 16 vCPUs (AMD EPYC).", "Together these used 4.9 vCPU-hours."]}}